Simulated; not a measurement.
{"formula": "CaCrFeP2", "space_group": "I-4m2", "property": "magnetocrystalline anisotropy and orbital moments", "method": {"name": "r²SCAN with spin–orbit coupling, in the projected form, by second variation, summed by tetrahedra", "program": "dft", "known_error": "On 20 ferromagnetic metals in our tests, given their measured structures and orders, it had the measured easy direction for 16 and the anisotropy constant within a factor of two for 10, but another order can reverse its sign. r²SCAN has no unique form for spins that can tilt. On 60 random magnets with small cells, in the DFT code but with smearing, older PAW data and coarser k-meshes, the spin–orbit part in its multicollinear form, which we trust less, differed from the projected form's by a median of 21%, and had the other sign for 6. In the projected form, second variation came within 10% of self-consistent runs for 56 of the 58 of those that had both."}, "notes": ["In the calculated order, spins are opposed in all of the Cr–Fe pairs at 2.78 Å and in none of the Cr–Cr pairs at 3.93 Å. The real crystal's pattern can be another.", "The anisotropy is for 0 K, and includes the dipolar energy. We haven't tested the orbital moments against measurements.", "The remaining notes are on the crystal's structure and ground state.", "r²SCAN puts the magnetic metals Cr, Fe and Co too low in energy beside many of their compounds, so one that has been made can seem unstable, most of all where that element is among its competing phases.", "r²SCAN can give a metal moments that are too large, or that the real one lacks, and can choose the wrong order."], "caution": "Some of these results are doubtful; see the notes after them.", "values": {"anisotropy_constant_MJ_per_m3": 0.11, "anisotropy_energy_meV_per_magnetic_atom": 0.028, "easy_axis": "c", "direction_is_clear_of_the_k_point_error": true, "orbital_moments_μB": {"spins along c": {"Cr": -0.004, "Fe": 0.037}, "spins along a": {"Cr": -0.014, "Fe": 0.063}}}, "structure": {"cell": {"a": 3.928, "c": 10.682}, "sites": [["Ca", "2a", 0, 0, 0], ["Cr", "2c", 0, 0.5, 0.25], ["Fe", "2d", 0, 0.5, 0.75], ["P", "4e", 0, 0, 0.3647]], "relaxed_in": "r²SCAN", "starting_structure": "a calculated one from the Alexandria database"}, "ground_state": {"method": "r²SCAN", "program": "dft", "energy_above_hull_meV_per_atom": 74, "magnetic_order": "antiferromagnetic"}, "notes_on_the_results": {"notes": ["Spin–orbit coupling is added to the collinear state by second variation. In r²SCAN the spin moments within atomic spheres are Cr ±2.61, Fe ±2.19, P ±0.06 μB. The magnetic atoms are taken to be those of Cr and Fe.", "The easy axis is c. Spins at right angles to it, along a, cost 0.0279 meV per magnetic atom more, so K = 0.109 MJ/m³, to within about 0.005 from the k-points and how they are summed.", "In meV per magnetic atom, the energy along a less that along c is made of −0.0031 from spin–orbit coupling in second variation with smearing, +0.0020 from removing the smearing and +0.0291 from the dipolar fields between the atoms (without a sample's shape). Half the change in each element's spin–orbit energy is Ca +0.0004, Cr +0.0137, Fe −0.0258, P +0.0080. That splits what two elements cause together equally between them, and would add up to the first part if second order were exact. The shares leave out what removing the smearing adds, so they are at best a rough guide to which element causes the anisotropy.", "Orbital moments are means over a site's atoms, projected on orthogonalised (Löwdin) atomic orbitals, in second variation, and positive where parallel to the atom's spin.", "The elements' parts nearly cancel, so second variation may be far off a self-consistent result.", "The dipolar part is summed over the spin density of the run without spin–orbit coupling. It leaves out each atom's field on itself, taking an atom to be all the points that lie nearest to it. With touching spheres as the atoms, it would be +0.0306 meV per magnetic atom, in place of +0.0291.", "In its projected form, r²SCAN sees the spin density only along the direction that is being tested, so a tilt of the spins away from that direction has no exchange field.", "The finest k-mesh has 2,304 points. The directions' energies are summed on it by tetrahedra, which have no smearing but converge more slowly with the k-mesh. The density, the spin and orbital moments and the elements' shares have a Gaussian smearing of 0.1 eV. The PAW data and the cutoff, of 561 eV, are the defaults of the DFT code."]}, "run_times": {"this_property": ["r²SCAN single point (10 atoms, 288 k-points, spin-polarised): 46 s on 4 vCPUs (Intel Xeon).", "NumPy and SciPy, dipolar sum over the spin density: 7 s on 4 vCPUs (Intel Xeon).", "r²SCAN single point with force-theorem magnetic anisotropy, continued from the converged state (10 atoms, 288 k-points, 2,304-point k-mesh for the non-self-consistent bands, spin-polarised): 8.4 min on 4 vCPUs (Intel Xeon).", "Together these used 37 vCPU-minutes."]}}